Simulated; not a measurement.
{"formula": "Li2SmGdF8", "space_group": "I-4", "property": "magnetic ground state among collinear orders", "method": {"name": "r²SCAN", "program": "our DFT code", "known_error": "On compounds whose moments are Gd's in our tests, it told rightly whether a magnet has a net moment or is an antiferromagnet in 74 of 88, and gave a net moment to 14 of the 68 antiferromagnets. Its competing phases and elements may have used any of our builds. Put on one zero, their energies agreed within 0.13 meV per atom in nine of ten, but about one magnetic run in fifty ended in another state."}, "notes": ["The moments are spins alone, and a site's is that within a sphere whose radius is about 0.4 of its atom's shortest bond.", "Sm is calculated as trivalent, with its 4f electrons held in the core, so their moment and levels are left out. Its PAW file is pslibrary's, regenerated with an added f projector that was set by agreement with VASP.", "Sm's empty 4f level may really lie below the conduction band, and narrow the gap.", "The gap in r²SCAN is usually too narrow, unless a real 4f level lies inside it."], "caution": "Some of these results are doubtful; see the notes after them.", "values": {"magnetic_order_without_the_4f_moments_of_Sm": "ferromagnetic", "kind_of_order_is_decided_in_this_method": false, "net_moment_without_the_4f_moments_of_Sm_μB_per_formula_unit": 7.0, "magnetisation_without_the_4f_moments_of_Sm_T": 0.54, "site_moments_without_the_4f_moments_of_Sm_μB": {"Gd": 6.87}}, "structure": {"cell": {"a": 5.216, "c": 11.006}, "sites": [["Li", "2a", 0, 0, 0], ["Li", "2c", 0, 0.5, 0.25], ["Sm", "2b", 0, 0, 0.5], ["Gd", "2d", 0, 0.5, 0.75], ["F", "8g", 0.1578, 0.278, 0.9192], ["F", "8g", 0.1605, 0.7782, 0.3298]], "relaxed_in": "r²SCAN", "starting_structure": "a calculated one from the Alexandria database"}, "ground_state": {"method": "r²SCAN", "program": "our DFT code", "energy_above_hull_meV_per_atom": 9}, "notes_on_the_results": {"notes": ["The magnetic order is undecided, since the lowest states are too close to rank with confidence. One of them has opposed spins and no net moment, and the values are for another.", "This is the lowest state found from four collinear starts. With the full k-points, and relaxed only where that promised a gain, the best other state, in which the share of Gd–Gd pairs that are opposed is all at 5.22 Å and half at 6.62 Å, lies within 0.1 meV per Gd of it."]}}